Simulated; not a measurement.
{"formula": "AsS2", "space_group": "C2", "property": "Seebeck coefficient against doping and temperature", "of": {"carriers": "electrons"}, "method": {"name": "Boltzmann equation at a constant relaxation time, on HSE06's bands with spin–orbit coupling, as our own script fitted them to its levels and r²SCAN's", "program": "The DFT code and BoltzTraP2 26.3.1", "known_error": "In our only tests with gaps over 1 eV in r²SCAN, on three oxides and TiCoSb, whose gaps reach 2.2 eV, it fell short of all 14 measured coefficients, typically by a third."}, "notes": ["BoltzTraP2 interpolated the bands from 367 k-points that symmetry leaves distinct, and misses further points near the edges by about 2 meV.", "Each mass is that of one parabolic band with as many electrons and the same conductivity or Seebeck coefficient.", "The values without an axis are for grains of all orientations side by side. In so low a symmetry the axes are the conductivity's principal ones, which are found anew at each doping and temperature.", "While one sign of carrier conducts, the coefficient depends on how the relaxation time changes with energy, and not on its length. The second set of values has scattering in proportion to the density of states, which in doped crystals missed measurements by more, nearly always falling short, and sometimes had the wrong sign.", "Doping only moves the Fermi level in the static crystal's bands, which is crude at 10²¹ per cm³. Phonon drag and polarons are left out, and whether the crystal can be so doped or so heated isn't calculated.", "The remaining notes are on the crystal's structure and ground state.", "The gap in r²SCAN+rVV10 is typically 20 to 30% too narrow, by our tests."], "structure": {"cell": {"a": 14.36, "b": 4.114, "c": 11.344, "beta": 122.79}, "sites": [["As", "4c", 0.1321, 0, 0.4415], ["As", "4c", 0.1837, 0.9013, 0.0598], ["S", "4c", 0.031, 0.2404, 0.9368], ["S", "4c", 0.0848, 0.3411, 0.5635], ["S", "4c", 0.1711, 0.7656, 0.8589], ["S", "4c", 0.207, 0.3655, 0.3583]], "relaxed_in": "r²SCAN+rVV10", "starting_structure": "a calculated one from the Open Quantum Materials Database"}, "values": {"net_doping_per_cm3": [1e+18, 1e+19, 1e+20, 1e+21], "seebeck_coefficient_microvolt_per_K": {"300 K": [-498, -306, -148, -67], "600 K": [-637, -440, -256, -117], "900 K": [-712, -515, -322, -152]}, "seebeck_coefficient_with_scattering_by_density_of_states_microvolt_per_K": {"300 K": [-400, -211, -76, -7], "600 K": [-526, -330, -151, -43], "900 K": [-605, -408, -218, -80]}, "seebeck_coefficient_by_axis_microvolt_per_K": {"best conducting": {"300 K": [-480, -288, -148, -65], "600 K": [-630, -433, -249, -117], "900 K": [-709, -511, -320, -150]}, "second": {"300 K": [-506, -313, -130, -76], "600 K": [-625, -429, -249, -132], "900 K": [-719, -522, -331, -173]}, "third": {"300 K": [-516, -327, -175, -61], "600 K": [-661, -464, -273, -101], "900 K": [-709, -510, -313, -128]}}, "conductivity_over_relaxation_time_1e18_per_ohm_m_s": {"300 K": [0.028, 0.27, 2.4, 18], "600 K": [0.022, 0.22, 2.1, 17], "900 K": [0.018, 0.18, 1.8, 15]}, "conductivity_over_relaxation_time_by_axis_1e18_per_ohm_m_s": {"best conducting": {"300 K": [0.034, 0.33, 2.9, 22], "600 K": [0.025, 0.24, 2.3, 19], "900 K": [0.02, 0.2, 1.9, 17]}, "second": {"300 K": [0.031, 0.31, 2.6, 17], "600 K": [0.023, 0.23, 2.1, 16], "900 K": [0.019, 0.19, 1.8, 16]}, "third": {"300 K": [0.019, 0.19, 1.8, 16], "600 K": [0.018, 0.18, 1.8, 14], "900 K": [0.016, 0.16, 1.6, 12]}}, "fermi_level_above_the_conduction_band_bottom_eV": {"300 K": [-0.08, -0.02, 0.06, 0.21], "600 K": [-0.24, -0.12, 0.01, 0.19], "900 K": [-0.43, -0.25, -0.06, 0.16]}, "conductivity_mass_in_electron_masses": {"300 K": [1.0, 1.0, 1.2, 1.6], "600 K": [1.3, 1.3, 1.4, 1.7], "900 K": [1.5, 1.5, 1.6, 1.9]}, "seebeck_mass_in_electron_masses": {"300 K": [1.0, 1.1, 1.3, 2.3], "600 K": [1.5, 1.5, 1.7, 2.2], "900 K": [1.8, 1.8, 1.9, 2.1]}, "highest_power_factor_over_relaxation_time_1e10_W_per_m_K2_s": {"300 K": 8.1, "600 K": 23, "900 K": 35}, "doping_at_that_power_factor_per_cm3": {"300 K": 9e+20, "600 K": 9e+20, "900 K": 1e+21}, "seebeck_coefficient_at_that_power_factor_microvolt_per_K": {"300 K": -70, "600 K": -123, "900 K": -155}, "with_a_coefficient_of_at_least_100_microvolt_per_K": {"highest_power_factor_over_relaxation_time_1e10_W_per_m_K2_s": {"300 K": 6.4}, "doping_at_that_power_factor_per_cm3": {"300 K": 3e+20}, "seebeck_coefficient_at_that_power_factor_microvolt_per_K": {"300 K": -101}}, "gap_of_these_bands_eV": 2.46}, "ground_state": {"method": "r²SCAN+rVV10", "program": "dft", "energy_above_hull_meV_per_atom": 16, "magnetic_order": "none"}, "notes_on_the_results": {"notes": ["The bands are r²SCAN's, corrected by a fit to HSE06's own levels at 53 k-points. Near the edges the fit misses a point that is left out of it by about 7 meV, on average.", "The bands have a gap of 2.46 eV, against a gap of 1.86 eV in r²SCAN with spin–orbit coupling.", "Within 0.3 eV of their bottom, the conduction bands have minima at a point near k = (0.77, 0, −0.4) (2 valleys, in one spin–orbit branch), at the zone-boundary point k = (1, 0, −0.5) (one valley, in one spin–orbit branch, 0.03 eV higher), at the zone-boundary point k = (1, 0, −0.5) (one valley, 0.15 eV higher), at the zone-boundary point k = (0, 0, 0.5) (one valley, in one spin–orbit branch, 0.22 eV higher) and further off at other points. Here k is in the reciprocal axes of the conventional cell. Near the conduction band's bottom the fit misses one of HSE06's own levels by 28 meV, so a valley there may be only the fit's, and the electrons' masses and coefficients may be well off. Valleys with a barrier of under 15 meV between them count as one. Where the coupling parts the spins, a valley that is named for a point may lie beside it.", "The highest power factor is sought among the dopings of 10¹⁷ to 10²¹ per cm³ that give the coefficient the carriers' own sign, and leave the Fermi level within 0.5 eV of the gap. At 300 K its coefficient is under 100 μV/K in size, so the carriers' own conduction of heat would leave a poor thermoelectric."]}, "run_times": {"this_property": ["r²SCAN single point, 2 runs (12 atoms): 11 s (36 k-points) and 19 s (144 k-points) on 4 vCPUs (AMD EPYC).", "r²SCAN single point with band energies (12 atoms, 36 k-points, bands at 88 k-points): 11 s on 16 vCPUs (AMD EPYC).", "r²SCAN single point with band energies (12 atoms, 36 k-points, bands at 39 k-points): 18 s on 4 vCPUs (AMD EPYC).", "r²SCAN+SOC single point with band energies, 7 runs (12 atoms, 36 k-points): from 13 s (bands at 11 k-points) to 49 s (bands at 108 k-points) on 16 vCPUs (AMD EPYC), summing to 3.7 min.", "Gaussian-process model of a hybrid's correction to the bands, 4 runs: 2 to 5 s each on 4 vCPUs (AMD EPYC), summing to 13 s.", "HSE06+SOC single point with band energies, 3 runs (12 atoms, 24 k-points, light settings): from 2.9 min (bands at 12 k-points) to 4.2 min (bands at 18 k-points) on 16 vCPUs (AMD EPYC), summing to 11 min.", "BoltzTraP2, band interpolation and Boltzmann transport (12 atoms, 26 bands, 367 irreducible k-points): 6 s on 4 vCPUs (AMD EPYC).", "BoltzTraP2, band interpolation and search for valleys (12 atoms, 26 bands, 367 irreducible k-points): 3 s on 4 vCPUs (AMD EPYC).", "Together these used 4.1 vCPU-hours."]}}